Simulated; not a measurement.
{"formula": "MgCoF6", "space_group": "R-3", "property": "lattice thermal conductivity", "of": {"temperature_K": 300}, "method": {"name": "the phonons' Boltzmann equation with three-phonon, four-phonon and isotope scattering but none by spins, and wave-like tunnelling between branches, on forces from r²SCAN+U", "program": "The DFT code, phono3py 4.13 and FourPhonon 1.3, with our own scripts for the force constants", "known_error": "In our test of r²SCAN near 300 K on 44 crystals that are bonded in three dimensions, it lay typically 13% above single crystals' measured values and 50% above polycrystals', and one in ten was off by a factor of 2. None of those was a metal or a magnet, or held hydrogen."}, "notes": ["The crystal is taken as perfectly ordered, and any mixing of its elements on one kind of site, as in a solid solution, would usually lower the conductivity, and greatly if their masses differ widely.", "The conductivity is a mean over directions, for the perfect lattice as it is at 0 K, whether or not that survives to this temperature.", "The force constants were fitted to the forces in 84 randomly displaced supercells, with Born charges found by perturbation theory with PBEsol+U, on the crystal as relaxed in that, with a U of 3.32 eV on Co.", "The strongest bonds set the cubic forces' share, which says little of a loosely held atom.", "The carriers' medians are weighted by the heat that each mode carries, and that of the free path needn't be the product of the other two. These medians follow whichever modes still carry the heat, so more scattering can raise them.", "Branches are counted from the lowest at each wavevector.", "The phonons' mesh has 1,089 wavevectors, and a listed mode's share of the heat is that of all its equivalent wavevectors together. The modes nearest Γ also stand for the longer waves that the mesh misses, so their shares, and those of the lowest frequencies, depend on the mesh.", "Tunnelling between branches is in the conductivity, and is left out of the shares of the heat and of the medians.", "The heat capacity and the diffusivity too are the vibrations' alone.", "Wavevectors q are in the reciprocal axes of the conventional cell.", "The remaining notes are on the crystal's structure and ground state.", "In our tests on five chlorides and bromides, the gap in r²SCAN with a U was up to 1.5 eV too narrow. We have tested no fluoride, whose gap may be several eV too narrow.", "r²SCAN+U can choose the wrong magnetic order, or give one to a crystal that really has none."], "caution": "The crystal's structure or ground state is in some doubt; see the notes after the results.", "structure": {"cell": {"a": 4.889, "c": 12.969}, "sites": [["Mg", "3a", 0, 0, 0], ["Co", "3b", 0, 0, 0.5], ["F", "18f", 0.0223, 0.382, 0.2456]], "relaxed_in": "r²SCAN+U (U = 2.3 eV on Co)", "starting_structure": "a calculated one from the Materials Project"}, "values": {"conductivity_W_per_m_K": 8.7, "conductivity_by_axis_W_per_m_K": {"a": 7.8, "b": 7.8, "c": 11}, "isotopically_pure_conductivity_W_per_m_K": 8.7, "conductivity_in_100_nm_grains_W_per_m_K": 6.4, "conductivity_by_axis_within_one_100_nm_grain_W_per_m_K": {"a": 5.8, "b": 5.8, "c": 7.7}, "frequency_below_which_heat_is_carried_in_100_nm_grains_cm-1": {"50%": 82, "90%": 288}, "percent_of_heat_by_the_lowest_three_branches_in_100_nm_grains": 81, "lattice_thermal_diffusivity_mm2_per_s": 3.0, "isochoric_heat_capacity_MJ_per_m3_K": 2.91, "heat_carriers": {"median_free_path_nm": 35, "median_speed_km_per_s": 3.3, "median_lifetime_ps": 9.1, "percent_of_heat_capacity_that_carries_half_the_heat": 1.7}, "frequency_below_which_heat_is_carried_cm-1": {"50%": 73, "90%": 179}, "percent_of_heat_by_frequency_cm-1": {"0 to 50": 24, "50 to 100": 51, "100 to 150": 12, "150 to 200": 3, "200 to 250": 1, "250 to 300": 2, "300 to 350": 3, "over 350": 3}, "percent_of_heat_by_branch": {"1": 39, "2": 31, "3": 15, "4": 1, "5": 2, "6": 2, "7 to 24": 10}, "modes_that_carry_the_most_heat": [{"branch": 1, "at": "q = (1/11, 0, 0)", "equivalent_wavevectors": 6, "frequency_cm-1": 22, "speed_km_per_s": 4.4, "lifetime_ps": 44, "percent_of_heat": 4.1}, {"branch": 2, "at": "q = (1/11, 0, 0)", "equivalent_wavevectors": 6, "frequency_cm-1": 26, "speed_km_per_s": 5.1, "lifetime_ps": 24, "percent_of_heat": 3.1}, {"branch": 3, "at": "q = (1/11, 0, 0)", "equivalent_wavevectors": 6, "frequency_cm-1": 36, "speed_km_per_s": 5.9, "lifetime_ps": 12, "percent_of_heat": 2.1}, {"branch": 2, "at": "q = (0, 1/11, 1/3)", "equivalent_wavevectors": 6, "frequency_cm-1": 34, "speed_km_per_s": 4.0, "lifetime_ps": 25, "percent_of_heat": 2.0}, {"branch": 3, "at": "q = (1/11, 0, 1/3)", "equivalent_wavevectors": 6, "frequency_cm-1": 59, "speed_km_per_s": 5.3, "lifetime_ps": 12, "percent_of_heat": 1.7}, {"branch": 3, "at": "q = (0, 0, 1/3)", "equivalent_wavevectors": 2, "frequency_cm-1": 46, "speed_km_per_s": 5.3, "lifetime_ps": 23, "percent_of_heat": 1.5}, {"branch": 3, "at": "q = (0, 1/11, 1/3)", "equivalent_wavevectors": 6, "frequency_cm-1": 68, "speed_km_per_s": 5.7, "lifetime_ps": 8.6, "percent_of_heat": 1.4}, {"branch": 1, "at": "q = (1/11, 0, 1/3)", "equivalent_wavevectors": 6, "frequency_cm-1": 27, "speed_km_per_s": 2.5, "lifetime_ps": 45, "percent_of_heat": 1.4}], "heat_capacity_weighted_anharmonic_linewidth_percent_of_frequency": 2.1, "cubic_forces_at_classical_thermal_displacements_percent_of_harmonic": 17, "four_phonon_percent_of_heat_carrying_phonons_scattering": 11, "tunnelling_percent_of_conductivity": 4}, "ground_state": {"method": "r²SCAN+U", "program": "dft", "energy_above_hull_meV_per_atom": 0, "magnetic_order": "antiferromagnetic", "kind_of_order_is_decided_in_this_method": false}, "notes_on_the_results": {"notes": ["The forces are those of the antiferromagnetic state that was calculated, at 0 K. Its spins or orbitals then have less symmetry than the crystal, so the fit averages the force constants over their domains, and misses the harmonic forces by 1.8%. Heat that the spins carry is left out, and so is their scattering of phonons. That scattering would lower the lattice's part, above all where the spins are disordered. In our test at 300 K, MnF₂, MnO and MnTe, and NiO and Fe₂O₃ with a U, came out at 0.7 to 1.4 times their measured conductivities, but Cr₂O₃ at 3.4 times.", "The conductivity would be 13% higher without four-phonon scattering, and unchanged in the relaxation-time approximation.", "Our own correction for the longest sound waves, which phono3py's mesh samples poorly, gives 9% of the conductivity.", "The grains' walls are taken to scatter every phonon. The conductivity in grains includes 0.35 W/(m K) of tunnelling, which was calculated again with the walls' scattering added to the modes' widths. The values by axis within one grain include tunnelling.", "Tunnelling isn't calculated again for the mean values without four-phonon scattering and with one isotope of each element, but is held at 0.35 W/(m K).", "By the fitted force constants, the lowest optical mode at Γ is 144 cm⁻¹, with 100% of its kinetic energy on F; and the lowest mode of the waves that double the cell, at q = (0, 1/2, 1), is 88 cm⁻¹, moving the atoms mostly perpendicular to c, with 54% of its kinetic energy on F, 33% on Co and 13% on Mg. A mode can be low because its atoms are heavy, so these shares needn't show which atom is held most loosely.", "A separate calculation of its harmonic spectrum, by frozen waves, found no imaginary mode at its own wavevectors.", "The remaining notes are on the crystal's structure and ground state.", "The magnetic order is undecided, since the lowest states are too close to rank with confidence.", "The gap depends on the order: in r²SCAN+U and on the same k-points, another state, with a net moment of 1.0 μB per formula unit, has a gap that is 0.16 eV narrower."]}, "run_times": {"this_property": ["Drawing of randomly displaced supercells: 2 s on 4 vCPUs (AMD EPYC).", "r²SCAN+U single point, 88 runs (spin-polarised): from 17 s (64 atoms, 4 k-points) to 4.9 min (80 atoms, 2×2×2 k-mesh) on 16 vCPUs, summing to 1.8 h.", "PBEsol+U single point, 4 runs (16 atoms, spin-polarised): from 10 s (32 k-points, light settings) to 20 s (60 k-points) on 4 vCPUs (AMD EPYC), summing to 53 s.", "PBEsol+U single point (16 atoms, 210 k-points, spin-polarised): 13 s on 16 vCPUs (AMD EPYC).", "PBEsol+U search for the lowest filling of the orbitals, 2 runs (16 atoms, 18 k-points, spin-polarised, light settings): 8 to 62 s each on 4 vCPUs (AMD EPYC).", "PBEsol+U relaxation (16 atoms, 60 k-points, spin-polarised, 7 steps): 13 s on 16 vCPUs (AMD EPYC).", "PBEsol+U single point with band energies, 3 runs (16 atoms, 210 k-points, spin-polarised): from 16 s (bands at 17 k-points) to 27 s (bands at 103 k-points) on 16 vCPUs, summing to 66 s.", "PBEsol+U DFPT permittivity and Born charges with their ground state (16 atoms, 120 k-points, further k-points of its own for the field's response, spin-polarised): 52 s on 16 vCPUs (AMD EPYC).", "phono3py and FourPhonon, phonon Boltzmann transport with three-phonon scattering and randomly sampled four-phonon processes, after a fit of force constants to given forces (8 atoms, 1,089 three-phonon q-points): 3.4 min on 16 vCPUs (AMD EPYC).", "Together these used 30 vCPU-hours."]}}